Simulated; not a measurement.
{"formula": "CaPaMo2O8", "space_group": "I-4", "property": "magnetic ground state among collinear orders", "method": {"name": "r²SCAN+U (U = 2.7 eV on Mo)", "program": "dft", "known_error": "On oxides and halides with a U in our tests, it told rightly whether a magnet has a net moment or is an antiferromagnet in 158 of 184, missed measured ordered moments by 0.3 μB on average, and gave an order to 10 of 11 that really have none."}, "notes": ["The moments are spins alone, and a site's is that within a sphere whose radius is about 0.4 of its atom's shortest bond. That holds only a third to three quarters of a 4d or 5d ion's spin.", "A label such as Mo1 counts that element's sites, in the structure's order.", "The values with spin–orbit coupling rest on a further run, with no atom moved and the spins started along c. All the others leave it out.", "Few compounds of Pa have been made, so a missing competing phase is likelier than usual.", "The gap in r²SCAN+U may be too narrow, but a U on Mo or W can also open a gap in a crystal that is really a metal."], "caution": "Some of these results are doubtful; see the notes after them.", "values": {"magnetic_order": "ferromagnetic", "kind_of_order_is_decided_in_this_method": true, "net_moment_μB_per_formula_unit": 3.0, "magnetisation_T": 0.24, "site_moments_μB": {"Pa": 0.14, "Mo1": 0.5, "Mo2": 1.02}, "with_spin_orbit": {"sizes_of_spin_moments_μB": {"Mo": {"from": 0.5, "to": 1.02}}, "net_spin_moment_μB_per_formula_unit": 2.99}, "without_it_on_the_same_k_points": {"sizes_of_spin_moments_μB": {"Mo": {"from": 0.5, "to": 1.02}}, "net_spin_moment_μB_per_formula_unit": 3.0}, "list_of_orders": [{"order": "parallel spins", "energy_meV_per_magnetic_atom": 0}, {"order": "spins opposed in 1/4 of the Mo1–Mo2 pairs at 3.77 Å, half of the Mo1–Mo1 pairs at 5.20 Å and half of the Mo2–Mo2 pairs at 5.20 Å", "energy_meV_per_magnetic_atom": 6.6}, {"order": "spins opposed in half of the Mo1–Mo2 pairs at 3.77 Å, none of the Mo1–Mo1 pairs at 5.20 Å and all of the Mo2–Mo2 pairs at 5.20 Å", "energy_meV_per_magnetic_atom": 8.3}, {"order": "spins opposed in all of the Mo1–Mo2 pairs at 3.77 Å, none of the Mo1–Mo1 pairs at 5.20 Å and none of the Mo2–Mo2 pairs at 5.20 Å", "energy_meV_per_magnetic_atom": 16.0}]}, "structure": {"cell": {"a": 5.202, "c": 10.913}, "sites": [["Ca", "2a", 0, 0, 0], ["Pa", "2c", 0, 0.5, 0.25], ["Mo", "2b", 0, 0, 0.5], ["Mo", "2d", 0, 0.5, 0.75], ["O", "8g", 0.1857, 0.2401, 0.4098], ["O", "8g", 0.2008, 0.7584, 0.8364]], "relaxed_in": "r²SCAN+U (U = 2.7 eV on Mo)", "starting_structure": "a calculated one from the Alexandria database"}, "ground_state": {"method": "r²SCAN+U", "program": "dft", "energy_above_hull_meV_per_atom": 134}, "notes_on_the_results": {"notes": ["By their coarse meshes of k-points, the list's energies can be several meV off.", "This is the lowest state found from eight collinear starts. The list's distances and energies, per Mo, are from rougher runs with fewer k-points, on the structure relaxed from parallel spins. With the full k-points, and relaxed only where that promised a gain, the best other state lies 6.5 meV per Mo higher. The list leaves out further states, from +8.9 up.", "The electrons with a U may settle in several states, and this is the lowest that a search found in this cell."]}}